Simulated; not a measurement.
{"formula": "PrAlO3", "space_group": "R-3c", "property": "the electronic and static permittivities, Born charges and optical vibrations at Γ", "method": {"name": "the dielectric response, starting from the crystal as relaxed in PBE0", "program": "our DFT code", "run_in": "PBE0", "as_run": ["Our DFT code calculated the response to a field and the vibrations at Γ by perturbation theory in PBE0, for the relaxed crystal."], "by_quantity": ["birefringence: PBE0, of the electrons alone, at long wavelengths; in size", "refractive index: PBE0, of the electrons alone, at long wavelengths"], "in_general": "Perturbation theory gives the electronic permittivity and, except in most magnets, the Born charges. Where it can't take the ground state's functional, another stands in. Harmonic vibrations give the ions' part. Against measurements, r²SCAN's electronic permittivity was typically 5% off (HSE06's 2%), at worst 31% high or 66% low, and the top frequency 3%. Across 120 crystals, r²SCAN's static permittivity was typically 4% off below 20, and 21% above. Our DFT code gives the electrons' response and force constants. A repeat uses VASP. Our own scripts take slopes where runs give only forces or Berry phases, impose symmetry and sum rules, find the modes, and apply Gonze and Lee's formulas.", "caveats": ["Our PAW files hold the 4f electrons of Pr in the core, as those of a trivalent ion, so its 4f moments and levels are left out unless a method treats that shell by name."]}, "notes": ["Our DFT code calculated the response to a field and the vibrations at Γ by perturbation theory in PBE0, for the relaxed crystal."], "structure": {"cell": {"a": 5.345, "c": 12.964}, "sites": [["Pr", "6a", 0, 0, 0.25], ["Al", "6b", 0, 0, 0], ["O", "18e", 0.4568, 0, 0.25]], "relaxed_in": "PBE0", "starting_structure": "a calculated one from the Materials Project"}, "values": {"electronic_permittivity": 4.09, "static_permittivity": 23.4, "refractive_index": 2.023, "birefringence": 0.021, "lowest_optical_vibration_at_Γ_in_cm⁻¹": 55, "highest_vibration_at_Γ_without_the_longitudinal_shift_in_cm⁻¹": 776, "highest_vibration_at_Γ_with_the_longitudinal_shift_in_cm⁻¹": 776}, "notes_on_the_results": {"notes": ["Electronic permittivity ε∞, with the ions held: 4.12 in the plane of a and b and 4.04 along c, with a mean of 4.09. Well below the gap and above the vibrations, the mean gives a refractive index of 2.023, and the birefringence is 0.021, with the lower index for a field along c.", "Born charges in e, as means over directions: Pr +4.22, Al +2.97, O −2.40.", "Static permittivity, with the ions free and the cell held: 20.5 in the plane of a and b and 29.3 along c, with a mean of 23.4. Of the 19.3 that the ions add to the mean, 7.60 comes from the vibration at 198 cm⁻¹ (kinetic energy 52% O, 33% Pr and 15% Al), 7.06 from that at 155 cm⁻¹ (54% O, 34% Pr and 12% Al) and 3.07 from that at 434 cm⁻¹ (64% Al and 36% O). The polar vibrations' mean frequency, weighted by what each adds and taken over inverse squares, is 195 cm⁻¹.", "Optical vibrations at Γ, without the longitudinal shift, run from 55 to 776 cm⁻¹, and number 27. The lowest one's kinetic energy is 89% O and 11% Pr, and the highest one's 100% O. With the field that a long polar wave brings, the polar vibrations reach 751 cm⁻¹ at most, so the highest frequency is still the 776 of one that isn't polar."]}, "run_times": {"this_calculation": ["Our DFT code, PBE0 DFPT Γ-point phonons with their ground state (10 atoms, 108 k-points): 9.7 min on 16 vCPUs (Intel Xeon).", "Our DFT code, PBE0 single point (10 atoms, 3×3×3 k-mesh): 4 s on 16 vCPUs (AMD EPYC).", "Our DFT code, PBE0 DFPT permittivity and Born charges with their ground state, 2 runs (10 atoms): 23 s (3×3×3 k-mesh) and 92 s (108 k-points) on 16 vCPUs (AMD EPYC).", "Together these used 3.1 vCPU-hours."]}}